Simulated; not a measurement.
{"formula": "SnGeSe4", "space_group": "P-42c", "property": "piezoelectric response", "method": {"name": "r²SCAN+rVV10, from the Berry phases and stresses of strained cells, the Born charges and the vibrations at Γ, at 0 K, with the response to a field in r²SCAN", "program": "dft", "known_error": "In our tests of r²SCAN on three crystals like wurtzite, d₃₃ was 2 to 20% from the measured one, and a soft crystal's coefficients, or those whose electrons' and atoms' parts largely cancel, can be much further off."}, "notes": ["The coefficients are the independent ones of one domain, in Voigt's notation, with x along a and y in the plane of a and b. e is for a held strain, and d for a free crystal. Both change sign in the inverted crystal.", "The values leave out spin–orbit coupling."], "caution": "Some of these results are doubtful; see the notes after them.", "values": {"largest_longitudinal_e_C_per_m2": 0.06, "largest_longitudinal_d_pC_per_N": 3.0, "largest_shear_d_pC_per_N": 13.2, "size_of_hydrostatic_d_pC_per_N": 0.0, "largest_longitudinal_g_mV_m_per_N": 31.7, "largest_thickness_coupling_k2_percent": 0.1, "largest_shear_thickness_coupling_k2_percent": 0.4, "largest_clamped_film_e31f_C_per_m2": 0.11, "largest_harvesting_figure_GPa": 0.13, "e_C_per_m2": {"e14": 0.03, "e36": 0.11}, "d_pC_per_N": {"d14": 1.1, "d36": 13.2}, "elastic_constants_GPa": {"C11": 42.3, "C12": 8.6, "C13": 28.0, "C33": 39.8, "C44": 24.9, "C66": 8.1}}, "structure": {"cell": {"a": 5.866, "c": 9.937}, "sites": [["Sn", "2e", 0, 0, 0], ["Ge", "2b", 0.5, 0, 0.25], ["Se", "8n", 0.2611, 0.2757, 0.6258]], "relaxed_in": "r²SCAN+rVV10", "starting_structure": "a calculated one from the Alexandria database"}, "ground_state": {"method": "r²SCAN+rVV10", "program": "dft", "energy_above_hull_meV_per_atom": 39, "magnetic_order": "none"}, "notes_on_the_results": {"notes": ["The longitudinal e is largest in size along (x, y, z) = (0.58, 0.58, 0.58), at +0.06 C/m². Of that, −0.40 comes from the electrons with the atoms held, and +0.46 from the atoms' shifts.", "A plate's most nearly longitudinal thickness vibration has a coupling k² of up to 0.1%, with the plate's normal along (x, y, z) = (0.59, 0.59, 0.54). Along it, the static permittivity with the cell held is 10.5, and the stiffness against stretching is 52 GPa. A shear thickness vibration's k² is up to 0.4%, with the normal along (x, y, z) = (0.49, 0.49, 0.73). Its motion is along (x, y, z) = (−0.52, −0.52, 0.68), with an e of 0.04 C/m² in size and a stiffness at zero field of 4.4 GPa. The static permittivity along that normal is 10.8.", "In a film that its substrate holds in the plane, the transverse coefficient e₃₁,f, which is the charge on its faces for a stretch in the plane, is up to 0.11 C/m² in size, with the film's normal along (x, y, z) = (0.29, 0.29, 0.91). With that normal, e₃₁,f is +0.11 C/m² for a stretch along (x, y, z) = (0.65, 0.65, −0.41), against −0.08 for one across that. Of the +0.11, −0.50 comes from the electrons with the atoms held, and +0.61 from the atoms' shifts, to which the vibration at 206 cm⁻¹ (64% Se and 36% Sn, by kinetic energy) gives +0.64. The harvesting figure e₃₁,f²/ε is up to 0.13 GPa, with the normal along (x, y, z) = (0.30, 0.30, 0.91), where the film's relative permittivity is 11.3.", "In size, the largest longitudinal d is 3.0 pC/N, along (x, y, z) = (0.58, 0.58, 0.58). The largest voltage coefficient g of a plate with electrodes on its faces, which is d over the free crystal's permittivity, both along its normal, is 31.7 mV m/N, along (x, y, z) = (0.59, 0.59, 0.56). The largest shear coefficient of any cut is 13.2 pC/N in size, with the field along c, and the shear in the plane normal to the field. The crystal isn't polar, so an equal pressure on all sides gives no polarisation.", "The electrons' and the atoms' parts largely cancel, so e and the figures that follow from it are rough.", "The remaining notes are on the crystal's structure and ground state.", "At its size, the gap in r²SCAN+rVV10 is typically 20 to 40% too narrow, by our tests, and can be under half the real one."]}, "run_times": {"this_property": ["r²SCAN+rVV10 finite-difference Γ-point phonons with their ground state (12 atoms, 64 k-points): 1.8 min on 16 vCPUs (Intel Xeon).", "r²SCAN DFPT permittivity and Born charges with their ground state (12 atoms, 64 k-points, 512-point k-mesh for the density and further k-points of its own for the field's response): 2.2 min on 16 vCPUs (AMD EPYC).", "r²SCAN+rVV10 single point with Berry-phase polarisation, 5 runs (12 atoms, 320 k-points): 21 to 77 s each on 16 vCPUs (Intel Xeon), summing to 3.9 min.", "Together these used 2.1 vCPU-hours."]}}